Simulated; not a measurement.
{"formula": "C6H14Cl6N2Pt", "space_group": "R-3m", "property": "effective masses", "method": {"name": "r²SCAN+rVV10 without spin–orbit coupling or phonons, as the bare bands' conductivity masses, averaged over each edge's carriers at 300 K", "program": "The DFT code and BoltzTraP2 26.3.1"}, "notes": ["A carrier's mass is the harmonic mean over directions.", "The distance to the next band is the least at one k-point, among the states within 0.1 eV of the edge.", "Spin–orbit coupling on its heavy atoms can change the masses markedly.", "Coordinates of k are in the reciprocal axes of the conventional cell.", "The remaining notes are on the crystal's structure and ground state.", "In a crystal of molecules, the gap in r²SCAN+rVV10 was typically 35 to 45% narrower than by G₀W₀ in our tests.", "With spin–orbit coupling a gap in r²SCAN+rVV10 is usually too narrow, so it needn't be nearer the real one than the gap without."], "caution": "Some of these results are doubtful; see the notes after them.", "structure": {"cell": {"a": 10.186, "c": 21.113}, "sites": [["N", "6c", 0, 0, 0.1894], ["N", "6c", 0, 0, 0.3068], ["H", "6c", 0, 0, 0.1405], ["H", "6c", 0, 0, 0.3556], ["H", "36i", 0.0216, 0.2163, 0.6961], ["H", "36i", 0.0193, 0.2141, 0.8074], ["Pt", "3a", 0, 0, 0], ["Pt", "3b", 0, 0, 0.5], ["C", "18h", 0.0804, 0.9196, 0.7882], ["C", "18h", 0.0805, 0.9195, 0.7157], ["Cl", "18h", 0.1074, 0.8926, 0.0645], ["Cl", "18h", 0.1068, 0.8932, 0.4352]], "relaxed_in": "r²SCAN+rVV10", "starting_structure": "a measured one from the Crystallography Open Database"}, "values": {"electron_mass_mₑ": 7.3, "electron_masses_by_direction_mₑ": {"in the ab plane": 5.7, "along c": 17}, "electron_density_of_states_mass_mₑ": 11, "effective_density_of_conduction_states_at_300_K_per_cm3": 9.6e+20, "conduction_bottom_at": "zone-boundary point k = (0, 0.5, 1)", "distance_to_the_next_conduction_band_eV": 0.0, "hole_mass_mₑ": 9.0, "hole_masses_by_direction_mₑ": {"in the ab plane": 7.2, "along c": 18}, "hole_density_of_states_mass_mₑ": 10, "effective_density_of_valence_states_at_300_K_per_cm3": 8.2e+20, "valence_top_at": "zone-boundary point k = (0, 0.5, 1)", "distance_to_the_next_valence_band_eV": 0.0}, "ground_state": {"method": "r²SCAN+rVV10", "program": "dft", "energy_above_hull_meV_per_atom": 128, "magnetic_order": "none"}, "notes_on_the_results": {"notes": ["HSE06 puts the valence top at Γ, so the holes' masses may differ from these."], "on_the_method": {"known_error": "We have no test on crystals of molecules or on bands as narrow as its electrons' and holes', whose masses depend strongly on the functional, and whose real carriers often hop as small polarons."}}, "run_times": {"this_property": ["r²SCAN+rVV10 single point with band energies, 5 runs (58 atoms, 3×3×3 k-mesh): from 16 s (bands at 98 k-points) to 46 s (bands at 320 k-points) on 16 vCPUs, summing to 2.5 min.", "BoltzTraP2, band interpolation and Boltzmann transport (58 atoms, 11 bands, 223 irreducible k-points): 4 s on 4 vCPUs (AMD EPYC).", "Together these used 41 vCPU-minutes."]}}